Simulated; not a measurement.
{"formula": "LiRa2IO6", "space_group": "Fm-3m", "property": "refractive index and optical absorption", "method": {"name": "r²SCAN by independent particles, moved to HSE06's gap, without excitons, local fields, phonons or spin–orbit coupling", "program": "dft", "known_error": "In our tests on 54 crystals with direct gaps over 1.2 eV, it missed the refractive index measured below the gap by 3% on average, while Abbe numbers were about a quarter too high, and absorption near the edge was often only half the measured."}, "notes": ["If p, d or f levels of I form a band edge, spin–orbit coupling mixes them, which can brighten a weak or forbidden transition, though not one that parity forbids.", "The onsets share the error of HSE06's gap. In our tests on 150 semiconductors to which it gave 1 to 4 eV, HSE06 missed the measured gap by 0.3 eV on average, and was up to about 1 eV too narrow in ionic ones.", "The remaining notes are on the crystal's structure and ground state.", "Nearly all the compounds of Ra from which the hull is built are copies of like elements' compounds, so a missing competing phase is likelier than usual.", "The gap in r²SCAN is typically 20 to 30% too narrow, by our tests."], "values": {"refractive_index_at_long_wavelengths": 1.89, "electronic_permittivity": 3.55, "refractive_index_at_589_nm": 1.91, "abbe_number": 45, "onset_of_direct_absorption_at_1_per_μm_eV": 4.59, "onset_above_band_gap_eV": 0.59, "onset_of_direct_absorption_at_10_per_μm_eV": 5.17, "direct_absorption_at_589_nm_per_μm": 0, "efficiency_of_an_ideal_solar_cell_0.5_μm_thick_by_direct_absorption_percent": 0.0}, "structure": {"cell": {"a": 8.38}, "sites": [["Li", "4a", 0, 0, 0], ["Ra", "8c", 0.25, 0.25, 0.25], ["I", "4b", 0.5, 0.5, 0.5], ["O", "24e", 0.2737, 0, 0]], "relaxed_in": "r²SCAN", "starting_structure": "a guess, made by putting other elements into another crystal's structure, with its cell estimated from like compounds, by learned potentials and a fit to DFT's volumes"}, "ground_state": {"method": "r²SCAN", "program": "dft", "energy_above_hull_meV_per_atom": 0, "magnetic_order": "none"}, "notes_on_the_results": {"notes": ["Every transition is moved up by 1.12 eV, which makes the least direct gap 4.00 eV, as in HSE06. That is also its band gap.", "The transition across r²SCAN's least direct gap, at Γ, is forbidden or nearly so: its Kane energy 2|p|²/m is under 0.01 eV. The first transition at that point whose mean Kane energy is 1 eV or more lies 0.60 eV higher.", "Direct absorption that is under 1 per μm, but can still matter in a thick piece, begins at the least direct gap of 4.00 eV.", "Up to 11 eV, the mean ε₂, smoothed by 0.1 eV, has a peak of 1.1 at 5.8 eV."]}, "run_times": {"this_property": ["HSE06 single point (10 atoms, 4×4×4 k-mesh): 10 s on 16 vCPUs (AMD EPYC).", "r²SCAN single point with independent-particle optics, 2 runs (10 atoms, 5×5×5 k-mesh): 7 s (1 k-point for the optics, 27 empty bands) and 52 s (42 empty bands, k·p interpolation between the k-points) on 4 vCPUs (AMD EPYC).", "Together these used 6.6 vCPU-minutes."]}}